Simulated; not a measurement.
{"material": "amorphous Ta₀.₉Al₀.₁O₂.₄ on SiGe", "family": "amorphous insulators on silicon, germanium and other cubic channels", "design": {"channel": "SiGe", "host": "Ta", "guest": "Al", "share": 0.1, "nitrogen": 0}, "what": "band alignment of amorphous Ta₀.₉Al₀.₁O₂.₄ and SiGe(001), as the mean of 10 stacks", "method": "A stack is periodic, with two abrupt interfaces on SiGe(001), and has no native oxide, interlayer, hydrogen or fixed charge. The insulator has just enough extra anions to take the electrons of the faces' cut bonds. The channel is an unstrained, ordered cell of eight atoms, and not a random alloy. The insulator was melted and quenched between the faces by the learned potential PET-MAD, with every mass set to 25 u, under restraints that keep the channel whole, its back bonds free of anions, the anions apart and the film unpolarised. Then r²SCAN relaxed it for up to about eight steps at one k-point, with the channel's inner planes held, and lined up the two sides by the potentials at their atoms. The insulator's edges are medians over 6 cells of the glass alone, which PET-MAD quenched and r²SCAN relaxed. They are from PBE0 with 1/ε∞ of exact exchange, in one snapshot of PET-MAD's zero-point and 300 K vibrations. The channel's edges are HSE06's at r²SCAN's lattice, with the valence edge raised as spin–orbit coupling raises r²SCAN's. The code is our DFT code, but for the channel's lattice and spin–orbit shift and the glass's ε∞, which are VASP's. The optical permittivity is from r²SCAN in VASP.", "check_against_measurements": {"summary": "This method failed its check, against internal photoemission from one group on 12 channels and photoemission from seven groups on silicon. Between channels, a change in the insulator's conduction edge over the channel's valence edge was 0.68 eV off (root mean square), where 0.5 was allowed and predicting no change gives 0.70. A change of insulator was 0.69 eV off for electrons, against 0.64, and 0.87 for holes, against 0.92. Without silica, both were about twice as far off as predicting no change. Against internal photoemission, the conduction edges of insulators other than silica lay 0.5 eV too low on silicon, on average, and 0.5 eV too high on germanium. Barriers for holes were 0.7 eV too high on average, and Al₂O₃'s and HfO₂'s on silicon 0.9 to 2.3 eV too high. Nine of the alloy channels weren't compared, SiGe among them. The channel's gap, which the barrier for electrons subtracts, is unchecked, as are the density, the permittivity and the bonds.", "properties": {}}, "caveats": ["The potential feels no long-range field, and it sets where the ions near the interface end up, and so the interface's dipole. Melting eight pairs again in r²SCAN moved their mean barriers by up to 0.7 eV, and the standard errors leave that out.", "A stack has a gap if r²SCAN gives it over 0.3 eV at its one k-point. The others are averaged in, and the mean is unsound if they are the majority.", "By our own rule, a cell is partly crystallised if its cations' strongest Bragg peak is over half a perfect crystal's. Glassy ones have 0.15 to 0.4 of it, and some lie between.", "The hybrid's gaps of these glasses can miss those of real films by about 2 eV either way. Silica's is 9.9 eV against a measured 8.9 (Afanas'ev and Stesmans, 2000)."], "percent_of_stacks_with_a_gap": 90.0, "channel_gap_ev": 0.881, "values": {"electron_barrier_ev": 0.949, "hole_barrier_ev": 3.917, "insulator_gap_ev": 5.747, "density_g_cm3": 6.533, "optical_permittivity": 3.785}, "standard_errors_of_sampling": {"electron_barrier_ev": 0.145, "hole_barrier_ev": 0.149, "insulator_gap_ev": 0.072, "density_g_cm3": 0.04, "optical_permittivity": 0.044}, "standard_deviation_between_stacks_ev": 0.44, "with_the_glass_edges_from": {"r2scan": {"electron_barrier_ev": 0.262, "hole_barrier_ev": 2.875}, "hse06": {"electron_barrier_ev": 0.591, "hole_barrier_ev": 3.565}, "dielectric_dependent_pbe0_at_rest": {"electron_barrier_ev": 0.999, "hole_barrier_ev": 4.092}}, "partly_crystallised_but_counted_with_the_rest": {"stacks": "0 of 10", "cells_of_the_glass": "0 of 6"}, "definitions": "The barrier for holes is the channel's valence edge less the insulator's, and that for electrons is the insulator's conduction edge less the channel's. By our own rule, the glass's valence edge passes over one filled level for every 20 anions, which in oxides usually puts it 0.2 to 0.7 eV under the highest, and with nitrogen can put it further. Its conduction edge passes over up to as many empty levels that are spread over fewer than ten atoms.", "run_times": ["r²SCAN and HSE06 on the channel's crystal in our DFT code (8 atoms): 40 s on 16 vCPUs (AMD EPYC).", "melt, quench and vibrations of the glass with PET-MAD, 6 runs (102 atoms): 797 to 1,451 s each on 4 vCPUs (AMD EPYC, Intel Xeon).", "r²SCAN relaxation of the glass in our DFT code, 6 runs (102 atoms): 92 to 294 s each on 16 vCPUs (AMD EPYC).", "levels of the glass in our DFT code, once with HSE06 and twice with dielectric-dependent PBE0, 6 runs (102 atoms): 207 to 438 s each on 16 vCPUs (AMD EPYC, Intel Xeon).", "melt and quench of the insulator on the channel with PET-MAD, 10 runs (220 atoms): 564 to 1,310 s each on 16 vCPUs (AMD EPYC, Intel Xeon).", "r²SCAN relaxation of the stack in our DFT code, 10 runs (220 atoms): 150 to 591 s each on 16 vCPUs (AMD EPYC, Intel Xeon)."]}